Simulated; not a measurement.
{"series": "XPS lines: H beside Al on the In site of amorphous In₂O₃ in a stack of amorphous HfO₂ on amorphous In₂O₃, by its depth at interface 1, amorphous In₂O₃ under amorphous HfO₂", "what_changes": "its depth, and with it the local bonds and strain, which differ from site to site. The atom with the hole differs too, as each member says", "about": "These values are gathered from the members' own records, and the series may have further members that aren't given here. A pair of members is compared in the methods that have both. The methods disagree on it if two put it in opposite orders, each by more than any stated margin, and it's otherwise too close to tell if one is within that margin. Signs are counted likewise. A percentage is null where the mean size is within the margin. Agreement between methods doesn't show that they're right.", "quantities": [{"quantity": "the added atom's Al 2p binding energy from the valence edge of amorphous In₂O₃, in eV, with the defect in charge +1", "methods_and_checks": ["XPS binding energies by ΔSCF in VASP 6.6.1, with plane waves to 420 eV and PAW potentials, in the screened hybrid HSE06, the meta-GGA r²SCAN and the GGA PBEsol, each self-consistent. A binding energy is the total energy with one core electron taken from one atom, less the ground state's, with the atoms held. The valence electrons relax about the hole. The hole is spherical and has no spin, and the other core electrons are frozen, so there are no multiplets, spin–orbit splittings, satellites or widths. The structures were relaxed beforehand in our DFT code's HSE06. The runs have the one k-point (¼, ¼, ¼). The electron leaves the cell, and the hole's periodic images are removed by this study's own solution of Komsa and Pasquarello's model, with the layers' calculated optical permittivities. That leaves a lone hole at its nearest interface, with the thick layer on each side going on for ever, and with any layer of under 8.5 Å between them as it is. No layer has free carriers. The defect has the lowest form that a search found near its site, from starts that were built by rule or proposed by learned potentials. It's named as it was built, and its bonds show what it became. Only a few of the added and near atoms have a hole. Most near ones were picked for a bond to an added atom or for the largest change of their potential in our DFT code, so they aren't typical. Each charge has the spin that a search for lower electronic states found in our DFT code, and keeps it with the hole. Of the charges that stayed at the defect, those given are up to three that HSE06 has lowest as the Fermi level crosses the upper half of the gap of amorphous In₂O₃, with the one at its top, and the neutral one of a bare O vacancy. None under −4 was tried, and those over +4 only for some impurities and added protons. The defect's own images are removed by that model too, with static permittivities, and its cell is lined up with the clean stack at the far atoms. Each binding energy is calculated as a difference from the same line in a gas, and put on an absolute scale by the measured Al 2p at 79.33 eV in Al(C₅H₇O₂)₃ (as given in Schaaf, Lawrence Berkeley Laboratory preprint LBL-4176, 1975, on an old scale that is probably about 0.2 eV low). A shift uses no measured value. The valence edge of amorphous In₂O₃ is its bulk's, at the layer's middle in the clean stack, in each functional's own bands, and a crystal's includes spin–orbit coupling. Its distance from this cell's last filled level is our DFT code's, with r²SCAN's for PBEsol. A measurement from the Fermi level is higher by that level's height over the edge. Against measurements, this study's HSE06 values (r²SCAN's at metals) were off on average by 0.32 eV (28.4%) in 55 shifts of atoms at interfaces or defects (with the right sign in 50 of the 51 of 0.3 eV or more), 0.33 eV (12.1%) in 16 shifts between layers (with the right sign in 16 of the 16 of 0.3 eV or more) and 0.42 eV (42% of a typical shift of 1 eV) in 38 lines counted from another element's or from a metal's Fermi level. Our marks are 25% with nine right signs in ten for each of the first two groups, and 0.5 eV for the third. By those, the first misses. Without GeO₂'s values, whose miss led us to change Ge's PAW file, the first group was 0.29 eV (26.6%) off, and the first misses. 49 more measured values have no calculated one. A measured peak's assignment to a bonding is itself often inferred, and some were measured on another shell, as Ga's and Ge's 3d. As a test of the frozen core, HSE06's shifts between gas molecules were set against all-electron ΔSCF in PySCF: Al 2p was, on average over 2 shifts, 0.15 eV (12%) off. Each value is one atom's, in one small model, and atoms of one bonding differ by a few tenths of an eV in a glass. The core is frozen but for the hole."], "members": [{"member": "Al in place of In, with H (built at In13), 1.0 Å into the amorphous HfO₂ from interface 1: Al251, added, with bonds to five O", "HSE06": 71.81, "r²SCAN": 72.49, "PBEsol": 72.72}, {"member": "Al in place of In, with H (built at In12), 3.5 Å into the amorphous In₂O₃ from interface 1: Al251, added, with bonds to five O", "note": "With the defect in charge +1, 12 bonds beyond the defect's own atoms have formed or broken, so the changes include a rearrangement of the stack.", "HSE06": 71.72, "r²SCAN": 72.4, "PBEsol": 72.62}], "agreement": {"margin": 0.1, "all methods": {"on_each_member's_sign": {"agree": 2, "disagree": 0}, "on_each_pair's_order": {"agree": 0, "disagree": 0, "too_close_to_tell": 1}}, "r²SCAN against HSE06": {"on_each_member's_sign": {"agree": 2, "disagree": 0}, "on_each_pair's_order": {"agree": 0, "disagree": 0, "too_close_to_tell": 1}, "mean_difference": 0.68, "mean_absolute_difference_as_percent_of_the_mean_size": 0.9, "mean_absolute_difference_in_changes_between_members_as_percent_of_their_mean_size": null}, "PBEsol against HSE06": {"on_each_member's_sign": {"agree": 2, "disagree": 0}, "on_each_pair's_order": {"agree": 0, "disagree": 0, "too_close_to_tell": 1}, "mean_difference": 0.905, "mean_absolute_difference_as_percent_of_the_mean_size": 1.3, "mean_absolute_difference_in_changes_between_members_as_percent_of_their_mean_size": null}}}, {"quantity": "the change that the defect makes in an atom's O 1s binding energy, in eV, with the defect in charge +1", "methods_and_checks": ["XPS binding energies by ΔSCF in VASP 6.6.1, with plane waves to 420 eV and PAW potentials, in the screened hybrid HSE06, the meta-GGA r²SCAN and the GGA PBEsol, each self-consistent. A binding energy is the total energy with one core electron taken from one atom, less the ground state's, with the atoms held. The valence electrons relax about the hole. The hole is spherical and has no spin, and the other core electrons are frozen, so there are no multiplets, spin–orbit splittings, satellites or widths. The structures were relaxed beforehand in our DFT code's HSE06. The runs have the one k-point (¼, ¼, ¼). The electron leaves the cell, and the hole's periodic images are removed by this study's own solution of Komsa and Pasquarello's model, with the layers' calculated optical permittivities. That leaves a lone hole at its nearest interface, with the thick layer on each side going on for ever, and with any layer of under 8.5 Å between them as it is. No layer has free carriers. The defect has the lowest form that a search found near its site, from starts that were built by rule or proposed by learned potentials. It's named as it was built, and its bonds show what it became. Only a few of the added and near atoms have a hole. Most near ones were picked for a bond to an added atom or for the largest change of their potential in our DFT code, so they aren't typical. Each charge has the spin that a search for lower electronic states found in our DFT code, and keeps it with the hole. Of the charges that stayed at the defect, those given are up to three that HSE06 has lowest as the Fermi level crosses the upper half of the gap of amorphous In₂O₃, with the one at its top, and the neutral one of a bare O vacancy. None under −4 was tried, and those over +4 only for some impurities and added protons. The defect's own images are removed by that model too, with static permittivities, and its cell is lined up with the clean stack at the far atoms. Each binding energy is calculated as a difference from the same line in a gas, and put on an absolute scale by the measured O 1s at 539.9 eV in H₂O (as given in Huang, J. Chem. Theory Comput., 20, 7990, 2024). A shift uses no measured value. The valence edge of amorphous In₂O₃ is its bulk's, at the layer's middle in the clean stack, in each functional's own bands, and a crystal's includes spin–orbit coupling. Its distance from this cell's last filled level is our DFT code's, with r²SCAN's for PBEsol. A measurement from the Fermi level is higher by that level's height over the edge. Against measurements, this study's HSE06 values (r²SCAN's at metals) were off on average by 0.32 eV (28.4%) in 55 shifts of atoms at interfaces or defects (with the right sign in 50 of the 51 of 0.3 eV or more), 0.33 eV (12.1%) in 16 shifts between layers (with the right sign in 16 of the 16 of 0.3 eV or more) and 0.42 eV (42% of a typical shift of 1 eV) in 38 lines counted from another element's or from a metal's Fermi level. Our marks are 25% with nine right signs in ten for each of the first two groups, and 0.5 eV for the third. By those, the first misses. Without GeO₂'s values, whose miss led us to change Ge's PAW file, the first group was 0.29 eV (26.6%) off, and the first misses. 49 more measured values have no calculated one. A measured peak's assignment to a bonding is itself often inferred, and some were measured on another shell, as Ga's and Ge's 3d. Of the shifts in the first two groups, O's 12 were 0.50 eV (32.1%) off. As a test of the frozen core, HSE06's shifts between gas molecules were set against all-electron ΔSCF in PySCF: O 1s was, on average over 15 shifts, 0.02 eV (1%) off. Each value is one atom's, in one small model, and atoms of one bonding differ by a few tenths of an eV in a glass. The core is frozen but for the hole."], "members": [{"member": "Al in place of In, with H (built at In13), 1.0 Å into the amorphous HfO₂ from interface 1: O190, bonded to the added H, with bonds to two Hf, one H and one In", "HSE06": 1.69, "r²SCAN": 1.67, "PBEsol": 1.52}, {"member": "Al in place of In, with H (built at In13), 1.0 Å into the amorphous HfO₂ from interface 1: O90, 4.1 Å from the defect's centre, with bonds to two In and one Hf", "HSE06": -0.44, "r²SCAN": -0.41, "PBEsol": -0.39}, {"member": "Al in place of In, with H (built at In12), 3.5 Å into the amorphous In₂O₃ from interface 1: O107, bonded to the added Al, with bonds to one Al, one Hf and one In", "note": "With the defect in charge +1, 12 bonds beyond the defect's own atoms have formed or broken, so the changes include a rearrangement of the stack.", "HSE06": 0.85, "r²SCAN": 0.82, "PBEsol": 0.76}, {"member": "Al in place of In, with H (built at In12), 3.5 Å into the amorphous In₂O₃ from interface 1: O220, bonded to the added H, with bonds to two In and one H", "note": "With the defect in charge +1, 12 bonds beyond the defect's own atoms have formed or broken, so the changes include a rearrangement of the stack.", "HSE06": 2.15, "r²SCAN": 2.13, "PBEsol": 1.94}, {"member": "Al in place of In, with H (built at In12), 3.5 Å into the amorphous In₂O₃ from interface 1: O226, 3.4 Å from the defect's centre, with bonds to three In", "note": "With the defect in charge +1, 12 bonds beyond the defect's own atoms have formed or broken, so the changes include a rearrangement of the stack.", "HSE06": 0.39, "r²SCAN": 0.38, "PBEsol": 0.38}], "agreement": {"margin": 0.1, "all methods": {"on_each_member's_sign": {"agree": 5, "disagree": 0}, "on_each_pair's_order": {"agree": 10, "disagree": 0}}, "r²SCAN against HSE06": {"on_each_member's_sign": {"agree": 5, "disagree": 0}, "on_each_pair's_order": {"agree": 10, "disagree": 0}, "mean_difference": -0.01, "mean_absolute_difference_as_percent_of_the_mean_size": 2.0, "mean_absolute_difference_in_changes_between_members_as_percent_of_their_mean_size": 2.0}, "PBEsol against HSE06": {"on_each_member's_sign": {"agree": 5, "disagree": 0}, "on_each_pair's_order": {"agree": 10, "disagree": 0}, "mean_difference": -0.086, "mean_absolute_difference_as_percent_of_the_mean_size": 9.6, "mean_absolute_difference_in_changes_between_members_as_percent_of_their_mean_size": 10.5}}}]}